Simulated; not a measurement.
{"step": "Ta(CH3)3Cl2* + SiCl3* → Ta(CH3)3Cl* + SiCl4*", "face": "TaSi₂(10-12)", "about": "Part of a network of reactions for the thermal atomic layer deposition of TaSi2 on itself. The slab was cut from the crystal at rev-vdW-DF2's lattice (a = 4.800, c = 6.586 Å), and is 7.6 Å thick, with its lowest 52% of atoms held and Si outermost. In rev-vdW-DF2 it had the lowest surface energy of 24 endings of 6 low-index faces that aren't polar, each in its smallest cell, at chemical potentials midway between those of the film's equilibria with its two neighbouring solids. In rev-vdW-DF2's tests of this slab with Cl, CO and an adatom, a finer k-mesh than the energies' moved an energy of adsorption by up to 0.009 eV (0.6%), a wider cell (where the site was the same) by 0.01 eV (0.7%), and more held layers by 0.06 eV (3.8%), where the percentages are of those energies' mean size.", "method": "Plane-wave PAW DFT in our DFT code. rev-vdW-DF2 made the structures and vibrations, from starts that learned potentials proposed, and r²SCAN+rVV10, optB88-vdW and RPBE are single points on those structures. optB88-vdW is close kin to rev-vdW-DF2, so their agreement shows little, and RPBE has no dispersion, so it binds large fragments too weakly. A star marks what is adsorbed. Each fragment is alone in its cell on a clean face, where a film that grows is crowded and rough. Energies are electronic, with no zero-point energy unless they say so. The slab is Ta36Si80, with its lowest 60 atoms held, in a cell of 2.04 nm² by 27.5 Å, with a dipole correction. Its k-mesh is 2×2 shifted for structures and 2×2 shifted for energies, which are extrapolated from a Gaussian smearing of 0.2 eV. Each energy had a search for lower electronic states. rev-vdW-DF2's also tested for a magnet, and the other methods have spin only where it found one. Wavenumbers are with the slab held still, so by the reduced mass the stretch of a bond to one of its atoms is too low, by up to about half where that atom is much the lighter. Reactants and products are each at their lowest found, and apart, from runs that aren't among those timed here. For a metal complex that any cycle doses, a whole silane, H2, O2, O3 and N2O, that is only among the forms in which it lands from the gas. Atoms count as bonded within 1.22 times the sum of their covalent radii plus 0.1 Å, and hollows of different stacking aren't told apart.", "search": "The learned potential PET-MAD began 18 scans and 40 guesses with the bonds half made, and refined the lowest, which it also tried at 24 other places. Another learned potential climbed from 32 copies of the lowest tops. DFT tried 2 of the lowest paths, and a lower one may exist. Moves between sites and conformers are taken to be faster than the step. One calculator jumped between all these structures, which is the likely cause of any warning on its trajectory's energy.", "known_errors": ["Against 15 barriers of small molecules on Ru, Rh, Ir and NiAl, derived from measurements (three are those of functionals that match molecular beams, one of them RPBE), the mean absolute error was 0.41 eV (46% of the mean size) in rev-vdW-DF2, 0.50 (55%) in r²SCAN+rVV10, 0.35 (39%) in optB88-vdW and 0.16 (18%) in RPBE. On average rev-vdW-DF2 put the 7 from the gas 0.56 eV (77%) too low, the 5 splittings on the surface 0.29 eV (31%) too low and the 3 recombinations 0.28 eV (22%) too high. In rev-vdW-DF2, 29 differences between them of over 0.2 eV (0.87 on average) were 58% off, and 86% had the right sign. So rev-vdW-DF2 missed our pass mark (0.2 eV and 25%, with differences under 50% off and 85% right in sign). RPBE met it. Trends between faces are barely tested. No measured case had a halogen, a precursor or a large ligand, or was on Mo or a silicide.", "In all 26 whole reactions that were checked against tabulated enthalpies (of metal halides, carbonyls and RuO₄), all four methods put the way from the gaseous precursor to the film too far uphill, by a mean 1.6 to 1.9 eV a molecule (47% to 57% of the mean size). Their spread doesn't show this error, and how it's shared among the steps is unknown.", "A random 162 steps were searched again on PET-MAD alone, about three times as hard and from another seed. In rev-vdW-DF2 its top was over 0.1 eV lower (about 14% of a typical barrier) in 24, and that much higher in 11. Only 10 of the lower ones were converged saddles that lead to the products, and those were at most 0.5 eV lower.", "As a test of the program alone, VASP made r²SCAN+rVV10 single points on the same structures for 1099 steps of smaller fragments without spin. Its barriers differed from our DFT code's by a mean 0.004 eV (0.6% of their mean size), and by at most 0.03."], "outcome": "The top is a saddle that was converged on DFT's forces, with a negative curvature along its mode. DFT relaxations from its two sides gave the structures before and after it. Those could stop at 0.05 eV/Å, so either may be a shelf and no true minimum.", "top_above_the_reactants_eV": {"rev-vdW-DF2": 1.69, "r²SCAN+rVV10": 1.69, "optB88-vdW": 1.65, "RPBE": 1.58, "range": "0.11 eV, 7% of their mean size (0.04 eV without RPBE)"}, "reaction_energy_eV": {"rev-vdW-DF2": 0.93, "r²SCAN+rVV10": 0.84, "optB88-vdW": 0.87, "RPBE": -0.03, "range": "0.96 eV, 144% of their mean size (0.09 eV without RPBE)", "signs": "too near zero to tell"}, "rates": {"about": "By transition-state theory, at kT/h over the highest in free energy of the top and the two sides, with no tunnelling, diffusion or count of equivalent paths. Where two fragments meet, a constant is per site, and is to be multiplied by both coverages. The adsorbate's atoms vibrate harmonically on a rigid slab, with imaginary modes and those under 50 cm⁻¹ raised to that, which understates the entropy of what is loosely bound.", "°C": [200, 300, 400], "forward": {"rev-vdW-DF2_zero_point_change_to_the_top_eV": -0.01, "rev-vdW-DF2_prefactor_over_the_top_at_300_°C_per_s": "1.2e+13", "log10_rate_constant_per_s": {"rev-vdW-DF2": [-4.8, -1.6, 0.6], "r²SCAN+rVV10": [-4.8, -1.7, 0.6], "optB88-vdW": [-4.4, -1.3, 0.8], "RPBE": [-3.7, -0.7, 1.4], "range": [1.1, 1.0, 0.8], "range_without_RPBE": [0.4, 0.4, 0.2]}}, "backward": {"rev-vdW-DF2_zero_point_change_to_the_top_eV": 0.04, "rev-vdW-DF2_prefactor_over_the_top_at_300_°C_per_s": "7.4e+10", "log10_rate_constant_per_s": {"rev-vdW-DF2": [2.4, 3.9, 4.9], "r²SCAN+rVV10": [1.4, 3.1, 4.2], "optB88-vdW": [2.1, 3.6, 4.6], "RPBE": [-6.8, -3.7, -1.6], "range": [9.2, 7.6, 6.5], "range_without_RPBE": [1.0, 0.8, 0.7]}}}, "in_rev-vdW-DF2": {"apart": {"Ta(CH3)3Cl2*": "Ta to 3 Si and 3 Ta; C to 1 Si; C to 1 Ta; H to 1 Ta; Cl to 1 Ta (×2)", "SiCl3*": "Si to 1 Ta", "Ta(CH3)3Cl*": "Ta to 5 Si and 2 Ta; C to 1 Ta; H to 1 Ta; Cl to 1 Si", "SiCl4*": "no bond to the slab"}, "along_the_path": {"before": {"eV_against_the_top_on_the_structures_mesh": -1.48, "parting_Ta1–Cl14_Å": 2.53, "forming_Cl14–Si17_Å": 3.29, "bonded": "Ta to 3 Si and 3 Ta; C to 1 Si; C to 1 Ta; H to 1 Ta; Cl to 1 Ta (×3); Si to 1 Si"}, "top": {"eV_against_the_top_on_the_structures_mesh": 0.0, "parting_Ta1–Cl14_Å": 3.34, "forming_Cl14–Si17_Å": 2.2, "bonded": "Ta to 3 Si and 3 Ta; C to 1 Si; C to 1 Ta; H to 1 Ta; Cl to 1 Ta (×2)"}, "after": {"eV_against_the_top_on_the_structures_mesh": -0.72, "parting_Ta1–Cl14_Å": 4.86, "forming_Cl14–Si17_Å": 2.04, "bonded": "Ta to 3 Si and 2 Ta; C to 1 Si; C to 1 Ta; H to 1 Ta; Cl to 1 Ta"}}, "at_the_top": {"bonds_to_the_slab_Å": {"Ta1–Si(s)": [2.49, 2.58, 3.04], "Ta1–Ta(s)": [2.96, 3.12, 3.58], "C2–Si(s)": [1.94], "C6–Ta(s)": [2.45], "H7–Ta(s)": [2.12], "Cl14–Ta(s)": [2.79], "Cl15–Ta(s)": [2.64]}, "own_bonds_Å": {"Ta1–C2": 2.71, "Ta1–C6": 2.25, "Ta1–C10": 2.24, "Ta1–Cl15": 2.52, "Cl14–Si17": 2.2, "Cl16–Si17": 2.07, "Si17–Cl18": 2.06, "Si17–Cl19": 2.06}, "bader_charge_e": -0.93, "bader_charges_e": {"Ta1": 1.51, "C2": -0.72, "C6": -0.53, "C10": -0.41, "Cl14": -0.72, "Cl15": -0.61, "Cl16": -0.71, "Si17": 2.58, "Cl18": -0.73, "Cl19": -0.72}, "work_function_eV": {"clean": 4.95, "with_it": 4.86}, "d_band_centre_of_the_bonded_atoms_when_clean_eV": 0.61, "largest_move_of_a_slab_atom_Å": 0.39, "wavenumbers_cm-1": "115i 19 27 42 71 78 88 96 106 117 133 139 146 153 166 178 195 199 224 226 234 243 262 283 341 370 395 432 450 461 487 512 556 600 647 674 683 708 734 1186 1234 1267 1285 1354 1383 1392 1400 1417 2582 2866 2916 2939 2963 2982 2998 3014 3037", "structure_Å": "Ta1 0.00 0.00 1.13; C2 -2.33 1.32 1.53; H3 -3.37 0.95 1.54; H4 -1.82 0.76 2.34; H5 -2.28 2.38 1.81; C6 2.12 -0.39 1.76; H7 3.11 -0.65 1.27; H8 2.37 0.52 2.33; H9 2.00 -1.24 2.45; C10 -0.19 -0.32 3.34; H11 -1.18 -0.19 3.80; H12 0.07 -1.38 3.50; H13 0.52 0.29 3.91; Cl14 -2.74 -1.84 1.62; Cl15 0.59 2.41 1.59; Cl16 -3.76 -2.12 4.56; Si17 -4.62 -2.28 2.68; Cl18 -5.98 -0.74 2.64; Cl19 -5.50 -4.14 2.76; Si(s) 0.01 -0.36 -1.89; Ta(s) -2.36 -1.47 -1.12; Ta(s) 0.80 2.12 -1.03; Ta(s) 2.24 -0.75 -0.66; Si(s) -1.76 1.21 -0.32; Si(s) -0.06 -2.28 0.12"}}, "notes": ["SiCl4* is taken as it lands from the gas, with no full bond from its Si to the slab. A form with one may be much lower, and may be the one in which it lands on another face.", "Whatever has over nine atoms other than H is in a wider cell than the rest. Each energy is taken against its own cell's clean slab."], "run_times": ["a search for a fragment's poses with the learned potential PET-MAD (131 atoms): 1,761 s on 16 vCPUs (Intel Xeon).", "a search for a step's saddles with the learned potential PET-MAD (135 atoms): 4,476 s on 16 vCPUs (Intel Xeon).", "rev-vdW-DF2 search for a saddle and its ends in our DFT code, with the learned potential PET-MAD choosing the steps (135 atoms): 1,629 s on 16 vCPUs (AMD EPYC).", "rev-vdW-DF2 relaxation of a slab in our DFT code (116 atoms): 125 s on 16 vCPUs (AMD EPYC).", "rev-vdW-DF2 single point on a slab in our DFT code, with a search for lower electronic states, 3 runs (116 to 135 atoms): 71 to 527 s each on 16 vCPUs (AMD EPYC, Intel Xeon).", "r²SCAN+rVV10 single point on a slab in our DFT code, with a search for lower electronic states, 2 runs (116 to 135 atoms): 283 to 378 s each on 16 vCPUs (AMD EPYC).", "optB88-vdW single point on a slab in our DFT code, with a search for lower electronic states, 2 runs (116 to 135 atoms): 76 to 247 s each on 16 vCPUs (Intel Xeon).", "RPBE single point on a slab in our DFT code, with a search for lower electronic states, 2 runs (116 to 135 atoms): 64 to 122 s each on 16 vCPUs (AMD EPYC).", "searches for saddles and their ends with a learned potential, and not DFT (135 atoms): 14 s on one shared H100.", "rev-vdW-DF2 force constants of an adsorbate by finite differences in our DFT code, 4 runs (135 atoms): 1,166 to 2,486 s each on 16 vCPUs (AMD EPYC, Intel Xeon)."]}